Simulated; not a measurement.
{"formula": "Er2S3", "space_group": "Pnma", "property": "lattice thermal conductivity", "of": {"temperature_K": 300}, "method": {"name": "the phonons' Boltzmann equation with three-phonon, four-phonon and isotope scattering, and wave-like tunnelling between branches, on forces from r²SCAN", "program": "Our DFT code, phono3py 4.13 and FourPhonon 1.3, with our own scripts for the force constants", "known_error": "In our test of r²SCAN near 300 K on 44 crystals that are bonded in three dimensions, it lay typically 13% above single crystals' measured values and 50% above polycrystals', and one in ten was off by a factor of 2."}, "notes": ["The conductivity is a mean over directions, for the perfect lattice as it is at 0 K, whether or not that survives to this temperature.", "The force constants were fitted to the forces in 70 randomly displaced supercells, with Born charges found by perturbation theory in our DFT code with r²SCAN.", "The strongest bonds set the cubic forces' share, which says little of a loosely held atom.", "The carriers' medians are weighted by the heat that each mode carries, and that of the free path needn't be the product of the other two. These medians follow whichever modes still carry the heat, so more scattering can raise them.", "Branches are counted from the lowest at each wavevector.", "The phonons' mesh has 325 wavevectors, and a listed mode's share of the heat is that of all its equivalent wavevectors together. The modes nearest Γ also stand for the longer waves that the mesh misses, so their shares, and those of the lowest frequencies, depend on the mesh.", "Tunnelling between branches is in the conductivity, and is left out of the shares of the heat and of the medians.", "The 4f levels of Er, which scatter phonons and hold heat in a real crystal, are left out.", "An element's sites are numbered in the order in which the structure lists them.", "Wavevectors q are in the reciprocal axes of the conventional cell.", "Our tests of these vibrations against measurement had no crystal with a partly filled 4f shell in the core.", "The remaining notes are on the crystal's structure and ground state.", "A real form can lie above another if it is made at high pressure or temperature. DFT can also misrank two forms, as r²SCAN puts rutile above anatase, and hcp Co above bcc.", "Er is calculated as trivalent, with its 4f electrons held in the core, so their moment and levels are left out. Its PAW file is pslibrary's, regenerated with an added f projector that was set by agreement with VASP."], "caution": "The crystal's structure or ground state is in some doubt; see the notes after the results.", "structure": {"cell": {"a": 10.512, "b": 3.818, "c": 10.408}, "sites": [["Er", "4c", 0.0105, 0.25, 0.1868], ["Er", "4c", 0.1917, 0.25, 0.5039], ["S", "4c", 0.1187, 0.25, 0.9443], ["S", "4c", 0.2733, 0.25, 0.1944], ["S", "4c", 0.4538, 0.25, 0.8729]], "relaxed_in": "r²SCAN", "starting_structure": "a calculated one from the Materials Project"}, "values": {"conductivity_W_per_m_K": 3.5, "conductivity_by_axis_W_per_m_K": {"a": 2.9, "b": 4.5, "c": 3.0}, "isotopically_pure_conductivity_W_per_m_K": 3.5, "conductivity_in_100_nm_grains_W_per_m_K": 2.5, "conductivity_by_axis_within_one_100_nm_grain_W_per_m_K": {"a": 2.1, "b": 3.3, "c": 2.0}, "frequency_below_which_heat_is_carried_in_100_nm_grains_cm-1": {"50%": 65, "90%": 130}, "percent_of_heat_by_the_lowest_three_branches_in_100_nm_grains": 41, "lattice_thermal_diffusivity_mm2_per_s": 1.9, "isochoric_heat_capacity_MJ_per_m3_K": 1.83, "heat_carriers": {"median_free_path_nm": 25, "median_speed_km_per_s": 2.2, "median_lifetime_ps": 11, "percent_of_heat_capacity_that_carries_half_the_heat": 1.3}, "frequency_below_which_heat_is_carried_cm-1": {"50%": 50, "90%": 115}, "percent_of_heat_by_frequency_cm-1": {"0 to 40": 37, "40 to 60": 20, "60 to 80": 17, "80 to 100": 10, "100 to 120": 7, "120 to 140": 4, "over 140": 5}, "percent_of_heat_by_branch": {"1": 18, "2": 16, "3": 20, "4": 3, "5": 6, "6": 6, "7 to 60": 32}, "modes_that_carry_the_most_heat": [{"branch": 3, "at": "q = (0, 1/13, 0)", "equivalent_wavevectors": 2, "frequency_cm-1": 34, "speed_km_per_s": 4.9, "lifetime_ps": 50, "percent_of_heat": 4.4}, {"branch": 3, "at": "q = (0, 0, 1/5)", "equivalent_wavevectors": 2, "frequency_cm-1": 26, "speed_km_per_s": 4.0, "lifetime_ps": 68, "percent_of_heat": 3.7}, {"branch": 3, "at": "q = (1/5, 1/13, 0)", "equivalent_wavevectors": 4, "frequency_cm-1": 43, "speed_km_per_s": 4.5, "lifetime_ps": 19, "percent_of_heat": 2.3}, {"branch": 3, "at": "q = (0, 1/13, 1/5)", "equivalent_wavevectors": 4, "frequency_cm-1": 44, "speed_km_per_s": 4.5, "lifetime_ps": 18, "percent_of_heat": 2.2}, {"branch": 3, "at": "q = (1/5, 0, 0)", "equivalent_wavevectors": 2, "frequency_cm-1": 31, "speed_km_per_s": 4.8, "lifetime_ps": 29, "percent_of_heat": 2.2}, {"branch": 1, "at": "q = (0, 1/13, 1/5)", "equivalent_wavevectors": 4, "frequency_cm-1": 23, "speed_km_per_s": 2.4, "lifetime_ps": 59, "percent_of_heat": 2.1}, {"branch": 1, "at": "q = (1/5, 1/13, 1/5)", "equivalent_wavevectors": 8, "frequency_cm-1": 26, "speed_km_per_s": 2.3, "lifetime_ps": 30, "percent_of_heat": 1.7}, {"branch": 2, "at": "q = (1/5, 1/13, 1/5)", "equivalent_wavevectors": 8, "frequency_cm-1": 32, "speed_km_per_s": 2.6, "lifetime_ps": 20, "percent_of_heat": 1.5}], "heat_capacity_weighted_anharmonic_linewidth_percent_of_frequency": 1.9, "cubic_forces_at_classical_thermal_displacements_percent_of_harmonic": 15, "four_phonon_percent_of_heat_carrying_phonons_scattering": 5, "tunnelling_percent_of_conductivity": 6}, "ground_state": {"method": "r²SCAN", "program": "our DFT code", "energy_above_hull_meV_per_atom": 21, "magnetic_order_without_4f_moments": "none"}, "notes_on_the_results": {"notes": ["The conductivity would be 5% higher without four-phonon scattering, and unchanged in the relaxation-time approximation.", "Our own correction for the longest sound waves, which phono3py's mesh samples poorly, gives 13% of the conductivity.", "The grains' walls are taken to scatter every phonon. The conductivity in grains includes 0.21 W/(m K) of tunnelling, which was calculated again with the walls' scattering added to the modes' widths. The values by axis within one grain include tunnelling.", "Tunnelling isn't calculated again for the mean values without four-phonon scattering and with one isotope of each element, but is held at 0.21 W/(m K).", "By the fitted force constants, the lowest optical mode at Γ is 48 cm⁻¹, with 90% of its kinetic energy on Er (69% on Er2 and 20% on Er1) and 10% on S; and the lowest mode of the waves that double the cell, at q = (1/2, 0, 0), is 38 cm⁻¹, moving the atoms mostly along c, with 82% of its kinetic energy on Er (48% on Er2 and 34% on Er1) and 18% on S. Under 40 cm⁻¹ the fit can be off by tens of cm⁻¹, and can hide a weak instability. A mode can be low because its atoms are heavy, so these shares needn't show which atom is held most loosely.", "A separate calculation of its harmonic spectrum, by frozen waves, found no imaginary mode at its own wavevectors.", "The remaining notes are on the crystal's structure and ground state.", "The crystal lies 21 meV per atom above another structure of this formula, one built by analogy with a form of Tm₂S₃, in space group Ia-3.", "At its size, the gap in r²SCAN is typically 20 to 40% too narrow, by our tests, and can be under half the real one."]}, "run_times": {"this_property": ["Drawing of randomly displaced supercells: 1 s on 4 vCPUs (AMD EPYC).", "Our DFT code, r²SCAN single point, 74 runs: from 12 s (60 atoms, 2×2×2 k-mesh) to 88 s (100 atoms, 18 k-points) on 16 vCPUs (AMD EPYC), summing to 31 min.", "Our DFT code, r²SCAN DFPT permittivity and Born charges with their ground state (20 atoms, 72 k-points, 504-point k-mesh for the field's response in a reduced basis): 5.0 min on 16 vCPUs (AMD EPYC).", "phono3py and FourPhonon, phonon Boltzmann transport with three-phonon scattering and randomly sampled four-phonon processes, after a fit of force constants to given forces (20 atoms, 325 three-phonon q-points): 3.5 min on 16 vCPUs (Intel Xeon).", "Together these used 11 vCPU-hours."]}}